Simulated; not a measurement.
{"title": "The residual resistivity of amorphous CoSi2", "composition, at.%": {"Co": 33.3, "Si": 66.7}, "the perfect crystal": "CoSi2 (fluorite), Fm-3m (225)", "series": ["The residual resistivity of amorphous Co–Si", "The residual resistivity of CoSi2 (fluorite) as it loses its order", "The residual resistivity of amorphous silicides"], "method": "The Kubo–Greenwood formula, summed by our own script on the levels and velocities of plane-wave PAW DFT in VASP 6.6.1, in r²SCAN, PBEsol and LDA, all on structures that PBEsol relaxed at 400 eV on 2×2×2 k-points. Each method has one self-consistent run on each cell, on 8 other inequivalent k-points, at 400 eV, with a Gaussian smearing of 0.1 eV and the PBE PAW datasets Si and Co. These cells have no spin, since PBEsol, begun with parallel moments, had kept none over 0.15 μB by the end of its relaxation, though its iterations can lose weak ones. A periodic cell conducts perfectly by itself, so each one's conductivity, as a mean over directions, was summed with an added scattering rate η of 0.1 to 0.5 eV (a Lorentzian's half width), and fitted to 1/(ρ + aη) + cη. The result is the cells' mean ρ, and the extrapolation is our own. The atoms are at rest, so it leaves out phonons, as well as grain boundaries, surfaces, spin–orbit coupling and localisation beyond the cell.", "structures found by": "Three glasses of 141 atoms in a cube were quenched on the learned potential PET-MAD-XS, which has no spin, with every mass set to 40 u. Each random packing was held at 3200 K for 4 ps, cooled to 960 K at a fixed volume, in 20 ps, and then further at zero pressure. The learned potential PET-MAD relaxed its atoms, and PBEsol then relaxed those and its volume. That is a far faster quench than any real one, and a deposited film may be less dense, differently ordered, partly crystalline or of several phases.", "our tests": "We haven't tested the size of the glass's cell, or the speed of its quench.", "lab check": "This method missed its lab check on glasses. r²SCAN (or PBEsol, for one with moments) was off by a factor of 1.5 on average, where our limit for passing is 1.35, against the measured resistivities of 14 amorphous alloys of transition metals with Si, Al or N. It was too low for 12 of them, and sevenfold too low for the richest in Si. It also put two of Ti with Si in the wrong order, among three pairs that differ only in composition. All were of two elements, only one had N, and none had Cu, Ru, Rh, Ir, B, C, O or two transition metals.", "doubts": ["In our lab check, glasses with 65% of Si or more came out too low, by up to sevenfold.", "Some of these results are doubtful; see the notes after them."], "results": {"r²SCAN": {"the residual resistivity, in µΩ·cm": 325, "the same from each cell alone, µΩ·cm": [314, 313, 349], "the same from η of 0.2 to 0.6 eV, µΩ·cm": 318, "states at the Fermi level, per eV and atom": 0.32, "the perfect crystal's states there": 0.31, "energy over the perfect crystal, eV per atom": 0.333}, "PBEsol": {"the residual resistivity, in µΩ·cm": 288, "the same from each cell alone, µΩ·cm": [281, 277, 304], "the same from η of 0.2 to 0.6 eV, µΩ·cm": 282, "states at the Fermi level, per eV and atom": 0.35, "the perfect crystal's states there": 0.34, "energy over the perfect crystal, eV per atom": 0.282}, "LDA": {"the residual resistivity, in µΩ·cm": 283, "the same from each cell alone, µΩ·cm": [277, 274, 299], "the same from η of 0.2 to 0.6 eV, µΩ·cm": 277, "states at the Fermi level, per eV and atom": 0.35, "the perfect crystal's states there": 0.34, "energy over the perfect crystal, eV per atom": 0.292}}, "the methods' range, as % of their mean": 14, "each element's rough share of the states at the Fermi level within the atoms' spheres, in r²SCAN, %": {"Co": 79, "Si": 21}, "the relaxed cells, in PBEsol": {"density, g/cm³": 4.96, "the perfect crystal's density, g/cm³": 5.09, "swelling over the perfect crystal with as many atoms, % by volume (unsure by 0.5 points or more)": 2.6, "shortest and typical distance from an atom of the first element to the nearest of the second, Å": {"Co–Co": [2.35, 2.59], "Co–Si": [2.15, 2.23], "Si–Si": [2.31, 2.44]}}, "the first cell": {"vectors, Å": [[12.16, 0.0, 0.0], [0.0, 12.16, 0.0], [0.0, 0.0, 12.16]], "atoms, Å": [["Si", 3.0, 9.15, 1.44], ["Si", 4.53, 7.26, 5.8], ["Si", 3.51, 10.52, 3.44], ["Si", 5.01, 4.59, 2.2], ["Si", 8.49, 4.03, 3.35], ["Si", 3.19, 5.78, 11.6], ["Si", 9.96, 5.75, 8.04], ["Si", 1.01, 10.52, 3.31], ["Si", 3.78, 2.22, 0.88], ["Si", 11.71, 11.18, 7.41], ["Si", 0.2, 8.64, 7.23], ["Si", 11.84, 8.01, 10.92], ["Si", 5.66, 1.86, 7.69], ["Si", 9.96, 6.49, 0.3], ["Si", 7.17, 4.54, 5.57], ["Si", 0.81, 7.64, 2.53], ["Si", 2.5, 6.04, 4.44], ["Si", 0.87, 11.57, 11.49], ["Si", 10.52, 8.81, 1.37], ["Si", 5.64, 2.89, 11.48], ["Si", 2.56, 0.68, 2.86], ["Si", 5.95, 7.46, 7.8], ["Si", 9.65, 4.43, 10.92], ["Si", 4.97, 9.51, 10.95], ["Si", 2.98, 8.4, 7.68], ["Si", 5.7, 8.61, 1.01], ["Si", 7.71, 0.12, 1.34], ["Si", 10.47, 1.45, 10.1], ["Si", 11.03, 2.72, 0.18], ["Si", 2.26, 2.23, 4.93], ["Si", 3.56, 11.52, 9.84], ["Si", 1.52, 10.18, 9.28], ["Si", 11.65, 4.95, 9.73], ["Si", 10.04, 0.73, 2.53], ["Si", 7.39, 8.27, 10.08], ["Si", 2.97, 4.72, 6.57], ["Si", 4.8, 5.44, 9.62], ["Si", 6.02, 2.16, 2.27], ["Si", 0.55, 4.41, 5.96], ["Si", 10.82, 3.64, 4.65], ["Si", 7.78, 1.44, 11.61], ["Si", 9.87, 7.87, 9.34], ["Si", 0.13, 2.09, 3.3], ["Si", 8.3, 6.6, 6.15], ["Si", 4.95, 4.27, 4.67], ["Si", 11.09, 11.83, 4.34], ["Si", 5.46, 4.43, 7.25], ["Si", 6.76, 0.31, 3.95], ["Si", 3.3, 0.84, 7.54], ["Si", 10.79, 8.32, 4.92], ["Si", 6.24, 9.08, 5.88], ["Si", 3.56, 3.15, 8.66], ["Si", 10.2, 11.18, 0.87], ["Si", 6.03, 10.51, 2.5], ["Si", 8.69, 3.0, 1.01], ["Si", 8.0, 10.3, 11.2], ["Si", 7.92, 2.17, 5.17], ["Si", 2.58, 1.77, 10.78], ["Si", 10.28, 10.87, 10.64], ["Si", 1.98, 4.0, 3.28], ["Si", 8.43, 9.13, 7.53], ["Si", 1.44, 1.54, 0.94], ["Si", 7.03, 5.12, 0.85], ["Si", 7.73, 4.87, 9.14], ["Si", 6.99, 6.72, 4.01], ["Si", 3.56, 6.56, 1.81], ["Si", 0.15, 1.43, 6.19], ["Si", 11.93, 3.36, 7.99], ["Si", 2.16, 11.08, 5.84], ["Si", 8.83, 8.22, 3.07], ["Si", 9.82, 2.88, 6.63], ["Si", 4.06, 11.47, 0.62], ["Si", 8.07, 10.37, 3.75], ["Si", 1.74, 8.57, 5.28], ["Si", 5.03, 11.19, 6.23], ["Si", 6.21, 12.04, 10.49], ["Si", 1.98, 5.86, 8.75], ["Si", 5.81, 6.74, 11.32], ["Si", 1.36, 3.83, 11.68], ["Si", 2.43, 8.05, 10.29], ["Si", 7.41, 11.37, 8.23], ["Si", 8.04, 2.28, 9.36], ["Si", 1.08, 5.85, 0.97], ["Si", 11.52, 6.5, 6.44], ["Si", 0.45, 9.98, 1.04], ["Si", 9.91, 5.85, 4.5], ["Si", 5.19, 9.64, 8.58], ["Si", 10.88, 5.13, 2.08], ["Si", 9.76, 10.44, 5.86], ["Si", 0.96, 1.4, 8.82], ["Si", 7.82, 7.64, 0.83], ["Si", 4.73, 1.04, 4.95], ["Si", 5.17, 8.54, 3.58], ["Si", 9.0, 0.51, 6.82], ["Co", 7.64, 3.73, 11.32], ["Co", 6.2, 10.7, 0.27], ["Co", 3.98, 6.34, 7.75], ["Co", 8.38, 9.92, 1.44], ["Co", 1.11, 6.16, 10.76], ["Co", 9.54, 8.52, 11.48], ["Co", 1.01, 0.36, 4.47], ["Co", 0.45, 1.56, 11.1], ["Co", 4.72, 0.2, 2.73], ["Co", 1.62, 6.63, 6.59], ["Co", 1.79, 2.72, 7.14], ["Co", 9.63, 10.97, 8.15], ["Co", 4.52, 1.44, 9.91], ["Co", 3.97, 2.64, 3.25], ["Co", 10.41, 2.93, 2.48], ["Co", 3.24, 10.65, 7.72], ["Co", 1.45, 3.72, 9.51], ["Co", 0.51, 3.58, 1.61], ["Co", 5.3, 11.86, 8.37], ["Co", 8.95, 0.08, 4.6], ["Co", 3.93, 7.83, 12.04], ["Co", 3.87, 9.47, 5.4], ["Co", 11.98, 11.81, 9.53], ["Co", 3.7, 3.73, 10.86], ["Co", 6.79, 0.5, 6.27], ["Co", 11.5, 4.93, 12.02], ["Co", 5.59, 0.97, 0.36], ["Co", 10.9, 1.26, 7.83], ["Co", 8.14, 6.34, 11.03], ["Co", 2.71, 10.18, 11.49], ["Co", 4.75, 6.34, 3.77], ["Co", 2.88, 8.05, 3.46], ["Co", 8.52, 0.12, 10.02], ["Co", 10.8, 7.21, 2.94], ["Co", 1.42, 8.09, 0.25], ["Co", 8.08, 7.0, 8.36], ["Co", 8.38, 8.72, 5.25], ["Co", 8.54, 6.08, 2.39], ["Co", 8.11, 1.85, 2.92], ["Co", 5.91, 3.5, 9.28], ["Co", 9.82, 3.61, 8.75], ["Co", 0.03, 10.15, 5.42], ["Co", 4.05, 2.77, 6.22], ["Co", 2.94, 4.33, 1.24], ["Co", 11.86, 6.97, 8.72], ["Co", 7.63, 3.03, 7.29], ["Co", 11.45, 9.46, 9.15]]}, "notes_on_the_results": {"doubts": ["Above about 300 µΩ·cm, localisation and the functionals' too small gaps matter, so the true value may be far higher.", "A relaxation stopped early, with forces of up to 0.26 eV/Å and pressures of up to 0.4 GPa."]}, "run_times": ["melting and quenching, on the learned potential PET-MAD-XS, 3 runs (141 atoms): 1,413 to 1,426 s each on 4 vCPUs (Intel Xeon).", "relaxations with the learned potential PET-MAD, and not DFT, 4 runs (141 to 207 atoms): 25 to 48 s each on 4 vCPUs (AMD EPYC, Intel Xeon).", "PBEsol test for moments, in VASP, 4 runs (141 to 207 atoms): 431 to 2,095 s each on 32 vCPUs (AMD EPYC).", "PBEsol relaxation, in VASP, 13 runs (141 to 207 atoms): 724 to 1,814 s each on 32 vCPUs (AMD EPYC, Intel Xeon).", "r²SCAN single point with optical matrix elements, in VASP, 6 runs (141 to 207 atoms): 767 to 2,267 s each on 32 vCPUs (AMD EPYC, Intel Xeon).", "PBEsol single point with optical matrix elements, in VASP, 6 runs (141 to 207 atoms): 505 to 1,556 s each on 32 vCPUs (AMD EPYC, Intel Xeon).", "LDA single point with optical matrix elements, in VASP, 6 runs (141 to 207 atoms): 527 to 1,975 s each on 32 vCPUs (AMD EPYC, Intel Xeon)."]}